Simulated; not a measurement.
{"material": "amorphous SiO₂/largely crystalline HfO₂ with an oxide layer of 75% Pm and 25% Mg", "family": "dipole layers between amorphous silica and largely crystalline hafnia", "design": {"dopant": "Pm", "codopant": "Mg", "share": 25}, "added_cations_1e14_per_cm2": {"Mg": 1.81, "Pm": 5.44}, "method": "Learned potentials made this structure. NEP89 quenched the two films, and PET-MAD relaxed them, and then, with every mass set to 25 u, melted the middle of the stack at 5000 K, held it at 3200 K for 4.5 ps, cooled it to 1400 K in 9 ps and then to 100 K, and relaxed it. r²SCAN in our DFT code at 500 eV (PAW, Γ point, dipole correction) then relaxed it for up to 12 steps, towards 0.12 eV/Å. Atoms tagged 0 stayed where the potentials put them, and those tagged 2 moved as one body. The undoped stacks' and crystalline oxides' values were calculated beforehand in our DFT code, with the same PAW files. A threshold shift is the vacuum step of a blank, which is the same stack with a layer of HfO₂, less this stack's. The learned potential is poor for open 4f shells, so it melted La in place of Pm, and only the DFT relaxation tells the two apart. There Pm is trivalent, with its 4f electrons held in the core, so their levels are left out of the gap.", "check_against_measurements": "This method missed its check: for six elements, differences between mean shifts were 0.32 V off, where 0.25 was allowed and predicting no change gives 0.44. That supports a large change's direction, and not its size. The other quantities are unchecked. No measured shift was compared for Pm.", "limits": "There is no silicon channel, gate metal or fixed charge, and the layer was put at the interface by hand. The potentials have no explicit long-range electrostatics. PET-MAD's energies favour large dipoles more than r²SCAN's do, so it probably exaggerates differences between layers. The slab's free faces can set its gap. The melt's height is fixed by an assumed volume for each oxide, which the added thickness mostly repeats.", "note": "This is one small glass. Its step scatters from glass to glass by 0.6 to 1.2 V, depending on the layer, so only the mean of many is a prediction. A state's shares are as our DFT code divides it among the atoms, and another division would give other shares.", "caution": "Some of these results are doubtful; see the notes after them.", "zero_of_the_shifts": "The blank only adds HfO₂ to HfO₂, which should shift nothing, yet its vacuum step lies 0.26 ± 0.05 V from that of the stack with no layer, for an unknown cause. So the zero of these shifts is unsure by about that much, and those from the blank were mostly more negative than the measured ones.", "threshold_shift_of_all_cells_V": {"mean": -0.619, "standard_error": 0.078, "cells": 128, "mean_from_the_stack_with_no_layer": -0.355}, "r2SCAN": {"vacuum_step_hafnia_less_silica_eV": -0.756, "slab_gap_eV": 4.57, "highest_filled_state_shares": {"Si": 0.0, "O": 0.96, "Hf": 0.04, "Pm": 0.0, "Mg": 0.0}, "lowest_empty_state_shares": {"Si": 0.08, "O": 0.6, "Hf": 0.18, "Pm": 0.13, "Mg": 0.02}, "threshold_shift_V": -1.077, "largest_force_left_eV_per_angstrom": 0.162, "dopants": {"Mg": {"effective_coordination_number": 4.63, "oxygen_bond_angstrom": 2.025, "share_of_its_oxygens_on_Si": 0.25, "share_of_its_oxygens_on_Hf": 0.88}, "Pm": {"effective_coordination_number": 5.34, "oxygen_bond_angstrom": 2.357, "share_of_its_oxygens_on_Si": 0.38, "share_of_its_oxygens_on_Hf": 0.58}}, "Si_O_Si_bridges": 43, "oxygens_on_one_Si": 10, "O_O_bonds": 0}, "structure_from_the_learned_potentials": {"cell_angstrom": [10.5, 10.5, 29.0], "elements": "Si O O O O Si O Si O O O O O O O O Si O O O O Si Si O Si Si Si Si O O O O O O O O O Si O O O Si Si O O O Si O Si Si Si Si O O Si O O O O O O O Si Si O O Si Si O Si O O Hf O O O Hf O O Hf O Hf Hf Hf O O O Hf Hf Hf O O O O O O O O O O O Hf O Hf Hf O O O Hf Hf O Hf O Hf O O O O O Hf Hf O O O O O Hf O O O O Hf Hf O Hf O O O O O O O Hf Hf O O O O O Pm Pm O O O O Pm O Pm Pm O Mg Mg Pm", "tags": "1111100110011010000000000111011101111111110010011001101101101011000000012121111111212112121212121221222211211111112122222122211122122111222212221111111111111111111", "positions_angstrom": [[1.725, 9.445, 11.373], [5.979, 3.526, 10.98], [7.576, 10.348, 12.687], [2.302, 7.886, 11.222], [4.082, 0.272, 10.216], [8.188, 0.898, 6.776], [1.486, 5.811, 5.127], [3.612, 1.125, 11.485], [0.34, 3.524, 11.271], [5.612, 6.841, 7.124], [10.018, 4.666, 8.387], [8.441, 3.5, 10.075], [0.711, 2.513, 19.671], [2.063, 1.444, 7.747], [8.52, 9.078, 10.5], [3.98, 1.221, 5.799], [5.26, 0.381, 6.37], [0.76, 6.857, 7.443], [5.217, 0.581, 7.97], [10.128, 4.132, 5.88], [8.543, 2.496, 7.103], [6.962, 6.324, 7.922], [1.515, 7.2, 6.037], [6.756, 0.891, 5.964], [4.861, 9.972, 9.078], [1.614, 6.362, 11.258], [9.76, 2.622, 10.435], [8.433, 1.219, 12.801], [9.312, 0.175, 5.802], [2.775, 2.46, 11.09], [7.645, 5.262, 11.924], [2.351, 5.062, 11.949], [3.102, 7.544, 6.25], [0.418, 9.267, 12.312], [4.866, 1.595, 12.422], [2.686, 10.485, 12.263], [6.234, 9.432, 9.664], [1.256, 4.538, 16.41], [1.423, 10.242, 9.979], [10.433, 1.789, 9.213], [6.716, 5.487, 9.328], [5.792, 2.97, 12.494], [1.259, 4.335, 5.841], [4.125, 8.691, 8.385], [1.425, 5.881, 9.732], [7.865, 5.227, 7.057], [2.407, 1.551, 6.117], [6.334, 8.127, 11.985], [10.319, 7.93, 13.056], [0.943, 5.465, 8.264], [9.067, 4.085, 7.136], [7.71, 9.16, 9.084], [7.282, 2.398, 13.049], [0.387, 9.993, 7.666], [7.723, 8.863, 11.929], [0.886, 4.469, 18.043], [1.448, 0.438, 5.421], [9.26, 1.469, 11.466], [5.307, 4.056, 13.559], [7.754, 7.709, 8.355], [1.757, 2.854, 13.476], [8.077, 10.421, 8.121], [7.229, 4.524, 10.552], [1.838, 3.466, 12.017], [0.643, 8.482, 5.484], [5.111, 9.277, 6.045], [0.287, 9.986, 6.043], [4.492, 8.036, 6.928], [2.027, 2.975, 5.383], [0.948, 0.635, 8.668], [1.867, 4.512, 7.344], [10.497, 4.452, 15.475], [8.477, 9.657, 22.334], [3.465, 4.405, 18.321], [4.596, 9.65, 23.82], [7.701, 2.403, 16.288], [10.068, 0.839, 19.832], [2.091, 5.946, 16.39], [6.059, 9.618, 19.922], [2.198, 6.158, 18.658], [5.974, 6.198, 19.497], [4.915, 7.926, 19.77], [0.642, 0.896, 23.431], [4.425, 8.023, 16.368], [7.362, 0.908, 22.051], [8.792, 6.147, 20.18], [7.697, 5.728, 14.967], [5.894, 0.903, 23.445], [7.383, 2.643, 18.432], [3.234, 6.142, 22.34], [3.539, 9.624, 20.176], [1.787, 9.644, 23.859], [5.968, 2.65, 19.939], [4.596, 6.145, 23.822], [3.524, 6.137, 20.257], [1.789, 6.141, 23.859], [0.915, 7.705, 18.074], [7.042, 6.157, 23.873], [1.792, 2.642, 23.858], [0.763, 6.104, 20.025], [4.646, 4.401, 21.857], [0.644, 7.894, 23.436], [4.642, 0.898, 21.859], [0.644, 4.394, 23.434], [2.284, 2.652, 18.486], [3.224, 0.914, 18.225], [4.599, 2.653, 23.814], [2.292, 3.249, 16.326], [9.17, 1.098, 16.191], [10.051, 7.888, 19.655], [0.702, 9.774, 19.552], [4.777, 0.842, 19.683], [6.022, 4.099, 17.838], [9.921, 4.461, 19.726], [9.889, 0.908, 21.847], [3.459, 2.632, 20.173], [9.894, 7.902, 21.852], [4.647, 7.893, 21.862], [9.847, 9.657, 23.805], [5.893, 4.404, 23.447], [8.48, 6.157, 22.34], [5.956, 8.36, 17.667], [7.364, 7.905, 22.054], [7.042, 2.655, 23.867], [7.039, 9.655, 23.864], [8.71, 9.662, 20.189], [4.949, 4.44, 19.721], [6.138, 0.882, 18.077], [2.116, 0.894, 22.043], [9.848, 6.152, 23.813], [8.689, 2.69, 20.209], [8.478, 2.658, 22.336], [3.232, 9.644, 22.342], [8.662, 4.277, 18.183], [7.456, 9.696, 18.393], [4.364, 1.605, 15.367], [9.891, 4.405, 21.851], [2.12, 7.892, 22.05], [7.364, 4.41, 22.056], [2.116, 4.393, 22.045], [8.772, 0.946, 18.277], [9.85, 2.653, 23.807], [5.895, 7.901, 23.449], [3.232, 2.645, 22.336], [0.251, 6.593, 12.147], [8.655, 8.02, 18.193], [8.705, 8.009, 12.925], [0.593, 1.147, 16.732], [4.965, 6.213, 15.808], [7.411, 6.129, 17.473], [4.636, 3.865, 15.954], [2.679, 9.115, 16.185], [5.344, 8.779, 14.794], [9.332, 1.28, 14.129], [7.969, 10.024, 16.277], [6.164, 0.357, 14.999], [0.257, 7.76, 14.544], [6.055, 6.542, 13.565], [9.084, 4.57, 13.786], [3.527, 7.737, 18.282], [1.214, 7.762, 16.138], [2.319, 9.503, 18.434], [2.185, 1.036, 15.074]]}, "structure_after_r2SCAN": {"cell_angstrom": [10.5, 10.5, 29.0], "elements": "Si O O O O Si O Si O O O O O O O O Si O O O O Si Si O Si Si Si Si O O O O O O O O O Si O O O Si Si O O O Si O Si Si Si Si O O Si O O O O O O O Si Si O O Si Si O Si O O Hf O O O Hf O O Hf O Hf Hf Hf O O O Hf Hf Hf O O O O O O O O O O O Hf O Hf Hf O O O Hf Hf O Hf O Hf O O O O O Hf Hf O O O O O Hf O O O O Hf Hf O Hf O O O O O O O Hf Hf O O O O O Pm Pm O O O O Pm O Pm Pm O Mg Mg Pm", "tags": "1111100110011010000000000111011101111111110010011001101101101011000000012121111111212112121212121221222211211111112122222122211122122111222212221111111111111111111", "positions_angstrom": [[1.621, 9.395, 11.357], [5.948, 3.454, 10.852], [7.448, 10.213, 12.587], [2.258, 7.86, 11.232], [4.014, 0.21, 10.199], [8.188, 0.898, 6.776], [1.486, 5.811, 5.127], [3.471, 1.11, 11.406], [0.261, 3.374, 11.316], [5.612, 6.841, 7.124], [10.018, 4.666, 8.387], [8.435, 3.516, 10.007], [0.539, 2.342, 19.285], [2.063, 1.444, 7.747], [8.507, 9.019, 10.469], [3.98, 1.221, 5.799], [5.26, 0.381, 6.37], [0.76, 6.857, 7.443], [5.217, 0.581, 7.97], [10.128, 4.132, 5.88], [8.543, 2.496, 7.103], [6.962, 6.324, 7.922], [1.515, 7.2, 6.037], [6.756, 0.891, 5.964], [4.861, 9.972, 9.078], [1.567, 6.328, 11.232], [9.704, 2.577, 10.378], [8.351, 1.046, 12.588], [9.312, 0.175, 5.802], [2.678, 2.431, 10.891], [7.573, 5.083, 12.008], [2.256, 5.005, 11.942], [3.102, 7.544, 6.25], [0.258, 9.203, 12.199], [4.733, 1.587, 12.326], [2.566, 10.475, 12.241], [6.248, 9.477, 9.652], [1.028, 4.307, 15.98], [1.383, 10.231, 9.969], [10.436, 1.812, 9.144], [6.738, 5.505, 9.347], [5.728, 2.89, 12.35], [1.259, 4.335, 5.841], [4.125, 8.691, 8.385], [1.503, 5.843, 9.698], [7.865, 5.227, 7.057], [2.407, 1.551, 6.117], [6.211, 7.99, 11.758], [10.142, 7.823, 12.892], [0.943, 5.465, 8.264], [9.067, 4.085, 7.136], [7.712, 9.159, 9.066], [7.166, 2.19, 12.912], [0.387, 9.993, 7.666], [7.586, 8.744, 11.81], [0.673, 4.262, 17.612], [1.448, 0.438, 5.421], [9.067, 1.336, 11.21], [5.41, 3.995, 13.464], [7.754, 7.709, 8.355], [1.984, 2.67, 13.332], [8.077, 10.421, 8.121], [7.218, 4.486, 10.547], [1.793, 3.394, 11.94], [0.643, 8.482, 5.484], [5.111, 9.277, 6.045], [0.287, 9.986, 6.043], [4.492, 8.036, 6.928], [2.027, 2.975, 5.383], [0.948, 0.635, 8.668], [1.867, 4.512, 7.344], [10.324, 4.12, 15.001], [8.285, 9.454, 21.874], [3.266, 4.204, 17.879], [4.404, 9.447, 23.361], [7.722, 2.238, 15.786], [9.912, 0.664, 19.4], [1.881, 5.695, 15.96], [5.888, 9.462, 19.454], [2.026, 5.958, 18.218], [5.772, 5.96, 19.184], [4.747, 7.737, 19.316], [0.451, 0.693, 22.972], [4.35, 8.002, 15.927], [7.17, 0.705, 21.591], [8.587, 5.939, 19.667], [7.36, 5.679, 15.122], [5.702, 0.7, 22.985], [7.204, 2.47, 17.964], [3.042, 5.938, 21.88], [3.368, 9.405, 19.709], [1.596, 9.44, 23.399], [5.792, 2.419, 19.448], [4.405, 5.942, 23.362], [3.318, 5.941, 19.801], [1.597, 5.938, 23.399], [0.858, 7.591, 17.686], [6.85, 5.954, 23.413], [1.6, 2.439, 23.398], [0.572, 5.91, 19.569], [4.455, 4.198, 21.397], [0.453, 7.691, 22.976], [4.451, 0.695, 21.4], [0.452, 4.191, 22.975], [2.076, 2.41, 18.038], [3.097, 0.706, 17.775], [4.408, 2.45, 23.354], [2.108, 3.057, 15.957], [9.215, 0.864, 15.866], [9.941, 7.727, 19.226], [0.55, 9.598, 19.185], [4.625, 0.635, 19.211], [5.822, 3.938, 17.362], [9.754, 4.243, 19.275], [9.698, 0.705, 21.388], [3.281, 2.429, 19.716], [9.702, 7.699, 21.392], [4.455, 7.69, 21.402], [9.655, 9.454, 23.346], [5.701, 4.2, 22.987], [8.288, 5.954, 21.88], [5.886, 8.055, 17.335], [7.173, 7.702, 21.595], [6.851, 2.452, 23.407], [6.847, 9.452, 23.404], [8.541, 9.486, 19.736], [4.737, 4.208, 19.279], [6.002, 0.661, 17.511], [1.924, 0.69, 21.584], [9.656, 5.949, 23.353], [8.486, 2.508, 19.755], [8.286, 2.455, 21.876], [3.041, 9.441, 21.882], [8.513, 4.044, 17.713], [7.342, 9.486, 17.946], [4.32, 1.684, 15.178], [9.699, 4.202, 21.391], [1.928, 7.689, 21.59], [7.172, 4.207, 21.596], [1.924, 4.19, 21.585], [8.607, 0.807, 17.867], [9.658, 2.45, 23.348], [5.704, 7.698, 22.989], [3.04, 2.442, 21.877], [0.138, 6.575, 11.942], [8.595, 7.864, 17.761], [8.52, 7.856, 12.809], [0.59, 0.971, 16.569], [4.469, 6.266, 15.078], [7.304, 5.983, 17.427], [4.275, 3.976, 15.59], [2.604, 9.054, 15.761], [5.429, 8.864, 14.558], [9.349, 1.162, 13.838], [7.957, 9.87, 15.895], [6.113, 0.452, 14.862], [0.057, 7.729, 14.384], [6.1, 6.522, 13.422], [8.313, 4.008, 14.18], [3.415, 7.5, 17.788], [1.219, 7.598, 15.764], [2.145, 9.326, 18.018], [2.277, 0.927, 14.863]]}, "notes_on_the_results": {"known_limit": "Where our DFT code holds a lanthanide's 4f shell in the core, it uses pslibrary's PAW files with an added f projector. That projector was set by agreement with VASP, so a repeat in VASP isn't wholly independent. "}, "run_times": ["melt and quench of 2 cells with the learned potential PET-MAD, 64 runs (163 atoms): 2,687 to 6,973 s each on 4 vCPUs (AMD EPYC, Intel Xeon).", "r²SCAN relaxation in our DFT code, 128 runs (163 atoms): 160 to 1,145 s each on 16 vCPUs (AMD EPYC, Intel Xeon).", "HSE06 single point in our DFT code, 4 runs (163 atoms): 549 to 961 s each on 16 vCPUs (AMD EPYC, Intel Xeon)."]}